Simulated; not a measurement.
{"material": "amorphous SiO₂/largely crystalline HfO₂ with an oxide layer of Tl, at 3.6×10¹⁴ cations/cm²", "family": "thinner and thicker dipole layers between amorphous silica and largely crystalline hafnia", "design": {"dopant": "Tl", "codopant": null, "share": 50, "cations": 4}, "added_cations_1e14_per_cm2": {"Tl": 3.63}, "method": "Learned potentials made this structure. NEP89 quenched the two films, and PET-MAD relaxed them, and then, with every mass set to 25 u, melted the middle of the stack at 5000 K, held it at 3200 K for 4.5 ps, cooled it to 1400 K in 9 ps and then to 100 K, and relaxed it. r²SCAN at 500 eV (PAW, Γ point, dipole correction) then relaxed it for up to 12 steps, towards 0.12 eV/Å. Atoms tagged 0 stayed where the potentials put them, and those tagged 2 moved as one body. The undoped stacks' and crystalline oxides' values were calculated beforehand in the DFT code, with the same PAW files. A threshold shift is the vacuum step of a blank, which is the same stack with a layer of HfO₂, less this stack's. The blank's layer has as many cations as this one. What HSE06 adds to the blank is taken from a blank with eight. No cell was tested for whether bonds still join the silica to the hafnia.", "check_against_measurements": "At this dose the method failed its check. With La, Al and Y, mean shifts from the blank were 0.165 V off, where predicting no shift gives 0.166, though the three came out in the measured order. From the stack with no layer, which wasn't the check's zero, they were 0.05 V off. The measured values were interpolated or scaled from other doses, and the other elements and quantities are unchecked at this one. No measured shift was compared for Tl.", "limits": "There is no silicon channel, gate metal or fixed charge, and the layer was put at the interface by hand. The potentials have no explicit long-range electrostatics. PET-MAD's energies favour large dipoles more than r²SCAN's do, so it probably exaggerates differences between layers. The slab's free faces can set its gap. The melt's height is fixed by an assumed volume for each oxide, which the added thickness mostly repeats.", "note": "This is one small glass. Its step scatters from glass to glass by 0.6 to 1.2 V, depending on the layer, so only the mean of many is a prediction. A state's shares are as the DFT code divides it among the atoms, and another division would give other shares.", "zero_of_the_shifts": "The blank only adds HfO₂ to HfO₂, which should shift nothing, yet its vacuum step lies 0.21 ± 0.05 V from that of the stack with no layer, for an unknown cause. So the zero of these shifts is unsure by about that much, and those from the blank were mostly more negative than the measured ones.", "threshold_shift_of_all_cells_V": {"mean": -0.675, "standard_error": 0.078, "cells": 127, "mean_from_the_stack_with_no_layer": -0.463}, "r2SCAN": {"vacuum_step_hafnia_less_silica_eV": -0.353, "slab_gap_eV": 3.379, "highest_filled_state_shares": {"O": 0.6, "Si": 0.02, "Hf": 0.02, "Tl": 0.36}, "lowest_empty_state_shares": {"O": 0.37, "Si": 0.04, "Hf": 0.03, "Tl": 0.56}, "threshold_shift_V": -1.285, "largest_force_left_eV_per_angstrom": 0.059, "dopants": {"Tl": {"effective_coordination_number": 4.66, "oxygen_bond_angstrom": 2.764, "share_of_its_oxygens_on_Si": 0.72, "share_of_its_oxygens_on_Hf": 0.61}}, "Si_O_Si_bridges": 43, "oxygens_on_one_Si": 10, "O_O_bonds": 0}, "HSE06_on_that_structure": {"vacuum_step_hafnia_less_silica_eV": -0.42, "slab_gap_eV": 4.061}, "structure_from_the_learned_potentials": {"cell_angstrom": [10.5, 10.5, 28.0], "elements": "O O Si O Si O Si O O O O Si O Si O O Si O O O O O O Si O O O O Si O O O Si Si Si O O Si O O Si O Si O O Si Si O O Si O Si Si O Si Si O O O O O O O O O O O Si O O Si Si O O Hf Hf O O O Hf Hf O O O O Hf Hf O Hf O Hf Hf O O O O O O O Hf Hf O O O O O O O O O Hf Hf O O O Hf Hf O O Hf O Hf O O O O Hf O Hf Hf O Hf Hf O O O O O Hf O Hf O O O O O Tl Tl Tl Tl", "tags": "000011001110110101010000001100001000010110110011101011110100011001001010111221221112122122212111212211112111122112121222212221112221122212121221111111", "positions_angstrom": [[2.664, 7.051, 7.625], [5.564, 3.476, 8.097], [6.219, 0.589, 7.127], [2.446, 10.055, 9.037], [4.151, 4.62, 11.953], [9.848, 10.405, 14.552], [6.163, 3.412, 6.596], [1.375, 8.033, 5.593], [6.74, 10.41, 13.034], [6.734, 6.624, 10.125], [10.08, 8.727, 12.325], [8.824, 4.387, 7.414], [5.236, 5.86, 12.002], [8.457, 5.335, 15.498], [7.292, 1.156, 8.239], [0.346, 6.212, 12.016], [5.41, 6.345, 6.103], [4.112, 7.117, 9.957], [6.736, 7.254, 5.794], [10.5, 10.445, 9.892], [0.376, 8.959, 7.844], [8.032, 5.595, 8.094], [9.531, 3.603, 8.655], [0.558, 3.048, 8.677], [3.46, 4.846, 8.675], [6.916, 9.828, 6.392], [4.176, 3.708, 13.309], [6.004, 0.821, 10.645], [0.179, 8.973, 6.246], [4.008, 6.889, 5.409], [3.392, 2.081, 8.697], [5.607, 4.732, 5.779], [1.509, 5.613, 12.978], [7.649, 8.38, 6.584], [3.836, 6.4, 8.552], [9.908, 4.815, 6.274], [5.872, 1.86, 6.13], [0.151, 9.998, 13.197], [5.21, 6.528, 7.701], [1.115, 8.134, 10.285], [10.243, 1.288, 10.72], [7.77, 8.082, 8.195], [5.425, 7.069, 10.926], [9.251, 7.086, 10.175], [9.162, 8.438, 5.947], [3.307, 0.58, 8.075], [8.001, 6.836, 9.174], [0.09, 0.886, 12.249], [7.534, 3.989, 15.456], [0.934, 4.253, 6.168], [2.761, 5.466, 11.923], [4.21, 3.451, 8.961], [7.461, 0.78, 9.83], [7.735, 9.758, 10.445], [1.0, 9.369, 9.253], [6.487, 9.94, 11.555], [0.987, 2.714, 5.547], [4.395, 3.626, 10.628], [1.383, 4.032, 7.698], [1.86, 5.415, 5.535], [4.829, 0.07, 7.823], [0.726, 2.545, 10.237], [8.675, 1.69, 10.471], [2.594, 0.757, 6.62], [7.766, 3.491, 6.615], [1.768, 6.649, 14.263], [0.278, 0.039, 5.739], [2.464, 6.873, 6.005], [5.567, 8.571, 11.533], [0.528, 1.597, 7.928], [10.41, 7.542, 11.229], [1.073, 1.298, 6.398], [7.369, 6.512, 15.76], [10.191, 6.838, 18.991], [8.753, 5.442, 18.609], [2.364, 8.686, 22.171], [0.894, 8.689, 20.777], [9.987, 1.662, 16.738], [8.865, 8.697, 20.57], [2.366, 1.684, 22.17], [1.068, 0.269, 15.827], [10.219, 10.38, 18.977], [9.828, 3.468, 18.896], [1.219, 10.437, 22.591], [9.626, 5.075, 16.806], [2.365, 5.182, 22.168], [10.282, 3.435, 21.055], [4.831, 3.457, 18.862], [7.619, 5.187, 22.154], [3.663, 6.935, 22.54], [5.028, 6.936, 21.065], [2.863, 3.449, 14.884], [3.662, 10.435, 22.545], [6.937, 4.94, 18.047], [1.833, 1.481, 17.477], [2.363, 9.49, 16.662], [8.865, 1.686, 20.573], [7.746, 7.288, 18.388], [0.897, 5.185, 20.772], [5.026, 10.436, 21.067], [3.398, 5.284, 18.364], [4.962, 8.369, 16.8], [4.269, 10.497, 18.754], [2.305, 6.828, 17.635], [3.611, 8.69, 20.584], [7.058, 2.1, 17.717], [4.215, 2.622, 16.429], [1.415, 4.148, 13.634], [4.704, 5.292, 16.792], [6.141, 8.687, 20.771], [5.029, 3.435, 21.064], [0.709, 3.187, 17.459], [2.236, 3.611, 18.731], [6.143, 1.684, 20.778], [8.024, 10.031, 17.711], [10.284, 6.936, 21.053], [3.52, 8.684, 18.078], [8.916, 6.939, 22.523], [6.472, 10.434, 22.589], [7.618, 8.688, 22.156], [8.869, 5.188, 20.57], [6.096, 6.805, 17.302], [1.218, 3.436, 22.591], [8.914, 10.439, 22.533], [3.615, 1.683, 20.584], [10.304, 8.155, 16.601], [3.581, 1.876, 18.384], [1.628, 9.838, 13.844], [7.62, 1.685, 22.16], [10.28, 10.439, 21.057], [3.663, 3.432, 22.54], [9.332, 8.651, 18.329], [8.735, 1.261, 18.294], [6.143, 5.187, 20.77], [6.474, 3.44, 22.586], [1.221, 6.934, 22.586], [4.69, 6.889, 18.939], [8.913, 3.438, 22.526], [0.691, 6.483, 15.974], [3.615, 5.182, 20.584], [6.036, 3.532, 16.936], [0.897, 1.687, 20.775], [6.474, 6.938, 22.584], [9.664, 5.905, 14.596], [1.752, 4.524, 16.292], [1.98, 1.754, 14.863], [3.743, 8.446, 14.347], [8.171, 2.024, 13.644], [3.278, 1.103, 12.221], [7.572, 9.218, 15.118]]}, "structure_after_r2SCAN": {"cell_angstrom": [10.5, 10.5, 28.0], "elements": "O O Si O Si O Si O O O O Si O Si O O Si O O O O O O Si O O O O Si O O O Si Si Si O O Si O O Si O Si O O Si Si O O Si O Si Si O Si Si O O O O O O O O O O O Si O O Si Si O O Hf Hf O O O Hf Hf O O O O Hf Hf O Hf O Hf Hf O O O O O O O Hf Hf O O O O O O O O O Hf Hf O O O Hf Hf O O Hf O Hf O O O O Hf O Hf Hf O Hf Hf O O O O O Hf O Hf O O O O O Tl Tl Tl Tl", "tags": "000011001110110101010000001100001000010110110011101011110100011001001010111221221112122122212111212211112111122112121222212221112221122212121221111111", "positions_angstrom": [[2.664, 7.051, 7.625], [5.564, 3.476, 8.097], [6.219, 0.589, 7.127], [2.446, 10.055, 9.037], [4.156, 4.566, 11.932], [9.7, 10.2, 14.379], [6.163, 3.412, 6.596], [1.375, 8.033, 5.593], [6.676, 10.429, 12.997], [6.732, 6.618, 10.134], [9.953, 8.603, 12.183], [8.824, 4.387, 7.414], [5.219, 5.832, 12.002], [8.26, 5.029, 15.197], [7.292, 1.156, 8.239], [0.338, 6.093, 11.854], [5.41, 6.345, 6.103], [4.108, 7.114, 9.955], [6.736, 7.254, 5.794], [10.476, 10.43, 9.842], [0.376, 8.959, 7.844], [8.032, 5.595, 8.094], [9.531, 3.603, 8.655], [0.558, 3.048, 8.677], [3.46, 4.846, 8.675], [6.916, 9.828, 6.392], [4.141, 3.643, 13.272], [5.974, 0.811, 10.601], [0.179, 8.973, 6.246], [4.008, 6.889, 5.409], [3.392, 2.081, 8.697], [5.607, 4.732, 5.779], [1.45, 5.451, 12.842], [7.649, 8.38, 6.584], [3.836, 6.4, 8.552], [9.908, 4.815, 6.274], [5.872, 1.86, 6.13], [0.034, 9.858, 13.042], [5.21, 6.528, 7.701], [1.131, 8.114, 10.257], [10.221, 1.272, 10.672], [7.77, 8.082, 8.195], [5.414, 7.046, 10.934], [9.283, 7.011, 10.055], [9.162, 8.438, 5.947], [3.307, 0.58, 8.075], [7.973, 6.822, 9.156], [0.058, 0.793, 12.178], [7.334, 3.67, 15.199], [0.934, 4.253, 6.168], [2.755, 5.389, 11.85], [4.21, 3.451, 8.961], [7.441, 0.772, 9.823], [7.714, 9.755, 10.444], [1.003, 9.363, 9.246], [6.438, 9.944, 11.523], [0.987, 2.714, 5.547], [4.442, 3.615, 10.601], [1.383, 4.032, 7.698], [1.86, 5.415, 5.535], [4.829, 0.07, 7.823], [0.718, 2.528, 10.231], [8.66, 1.684, 10.433], [2.594, 0.757, 6.62], [7.766, 3.491, 6.615], [1.622, 6.447, 14.158], [0.278, 0.039, 5.739], [2.464, 6.873, 6.005], [5.552, 8.557, 11.516], [0.528, 1.597, 7.928], [10.406, 7.446, 11.124], [1.073, 1.298, 6.398], [7.129, 6.165, 15.452], [9.87, 6.522, 18.658], [8.444, 5.127, 18.298], [2.04, 8.365, 21.849], [0.57, 8.368, 20.456], [9.76, 1.399, 16.465], [8.541, 8.376, 20.249], [2.042, 1.363, 21.849], [0.902, 0.041, 15.63], [9.907, 10.061, 18.662], [9.526, 3.15, 18.583], [0.894, 10.116, 22.27], [9.396, 4.778, 16.528], [2.041, 4.861, 21.847], [9.958, 3.114, 20.734], [4.539, 3.17, 18.548], [7.295, 4.867, 21.833], [3.339, 6.614, 22.219], [4.704, 6.616, 20.744], [2.742, 3.283, 14.746], [3.338, 10.114, 22.224], [6.625, 4.632, 17.738], [1.577, 1.171, 17.273], [2.137, 9.199, 16.434], [8.541, 1.366, 20.251], [7.425, 6.976, 18.062], [0.573, 4.864, 20.45], [4.702, 10.115, 20.746], [3.102, 4.936, 18.044], [4.698, 8.047, 16.491], [4.055, 10.17, 18.485], [2.026, 6.555, 17.392], [3.287, 8.369, 20.263], [6.783, 1.799, 17.467], [4.003, 2.245, 16.172], [1.341, 3.961, 13.422], [4.393, 4.93, 16.412], [5.816, 8.366, 20.45], [4.705, 3.114, 20.743], [0.464, 2.902, 17.209], [1.959, 3.276, 18.499], [5.819, 1.364, 20.457], [7.764, 9.756, 17.314], [9.96, 6.616, 20.732], [3.284, 8.356, 17.821], [8.592, 6.619, 22.202], [6.148, 10.113, 22.268], [7.294, 8.367, 21.835], [8.544, 4.867, 20.248], [5.808, 6.463, 16.954], [0.894, 3.116, 22.27], [8.59, 10.118, 22.212], [3.29, 1.362, 20.263], [10.027, 7.896, 16.323], [3.348, 1.538, 18.109], [1.515, 9.665, 13.655], [7.296, 1.364, 21.839], [9.956, 10.118, 20.736], [3.339, 3.111, 22.219], [8.993, 8.352, 18.022], [8.477, 0.97, 17.982], [5.819, 4.867, 20.449], [6.149, 3.119, 22.264], [0.897, 6.613, 22.265], [4.411, 6.54, 18.601], [8.589, 3.117, 22.204], [0.462, 6.239, 15.806], [3.29, 4.861, 20.263], [5.801, 3.204, 16.624], [0.572, 1.366, 20.454], [6.15, 6.617, 22.263], [9.48, 5.604, 14.32], [1.578, 4.28, 16.143], [1.796, 1.596, 14.689], [3.604, 8.19, 14.114], [8.203, 1.931, 13.479], [3.033, 0.916, 12.256], [7.476, 8.864, 14.802]]}, "run_times": ["melt and quench of 2 cells with the learned potential PET-MAD, 64 runs (150 atoms): 1,851 to 4,333 s each on 4 vCPUs (AMD EPYC, Intel Xeon).", "r²SCAN relaxation, 127 runs (150 atoms): 107 to 1,980 s each on 16 vCPUs (AMD EPYC, Intel Xeon).", "HSE06 single point, 4 runs (150 atoms): 478 to 861 s each on 16 vCPUs (AMD EPYC, Intel Xeon)."]}